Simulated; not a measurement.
{"formula": "Cs4ThNp3Se8", "space_group": "R-3m", "property": "magnetic ground state among collinear orders", "method": {"name": "r²SCAN+rVV10", "program": "dft", "known_error": "On compounds of Ce, Yb and the actinides in our tests, it told rightly whether a magnet has a net moment or is an antiferromagnet in 29 of 41, and gave moments to 30 of 43 that have no magnetic order."}, "notes": ["The moments are spins alone, and a site's is that within a sphere whose radius is about 0.4 of its atom's shortest bond.", "A label such as Se1 counts that element's sites, in the structure's order.", "The values with spin–orbit coupling rest on a further run, with no atom moved and the spins started along c. All the others leave it out. A small change in an actinide's spin doesn't show that the coupling matters little.", "The polarisation is averaged over about 0.1 eV.", "A partly filled 5f shell has several states in r²SCAN, and a calculation can end in one that is up to 0.1 eV per atom above the lowest, with another gap and another ranking of the magnetic orders. In our tests, r²SCAN's volumes for metals with moments on uranium, plutonium or americium ran from 6% too small to 15% too large.", "The moments on neptunium are the spins alone, without the orbital moment, which opposes the spin and is usually as large or larger. The real moments on neptunium, and their order, may be quite different, and in many such metals they vanish.", "r²SCAN+rVV10 can give a metal moments that are too large, or that the real one lacks, and can choose the wrong order."], "caution": "Some of these results are doubtful; see the notes after them.", "structure": {"cell": {"a": 8.633, "c": 25.072}, "sites": [["Cs", "3a", 0, 0, 0], ["Cs", "9e", 0.5, 0, 0], ["Th", "3b", 0, 0, 0.5], ["Np", "9d", 0.5, 0, 0.5], ["Se", "6c", 0, 0, 0.2304], ["Se", "18h", 0.1648, 0.8352, 0.5641]], "relaxed_in": "r²SCAN+rVV10", "starting_structure": "a calculated one from the Alexandria database"}, "values": {"magnetic_order": "ferromagnetic", "kind_of_order_is_decided_in_this_method": true, "net_moment_μB_per_formula_unit": 12.88, "magnetisation_T": 0.28, "site_moments_μB": {"Th": 0.11, "Np": 3.8, "Se1": -0.05}, "spin_polarisation_at_fermi_level_percent": 68, "with_spin_orbit": {"sizes_of_spin_moments_μB": {"Np": 3.65}, "net_spin_moment_μB_per_formula_unit": 12.49}, "without_it_on_the_same_k_points": {"sizes_of_spin_moments_μB": {"Np": 3.8}, "net_spin_moment_μB_per_formula_unit": 12.88}, "list_of_orders": [{"order": "parallel spins", "energy_meV_per_magnetic_atom": 0}, {"order": "spins opposed in 1/3 of the Np–Np pairs at 4.32 Å and 1/3 at 8.72 Å", "energy_meV_per_magnetic_atom": 10.8}, {"order": "spins opposed in 1/3 of the Np–Np pairs at 4.32 Å and 1/6 at 8.72 Å", "energy_meV_per_magnetic_atom": 12.3}, {"order": "parallel spins with another filling of the orbitals", "energy_meV_per_magnetic_atom": 23}]}, "ground_state": {"method": "r²SCAN+rVV10", "program": "dft", "energy_above_hull_meV_per_atom": 0}, "notes_on_the_results": {"notes": ["By their coarse meshes of k-points, the list's energies can be several meV off.", "This is the lowest state found from six collinear starts. The list's distances and energies, per Np, are from rougher runs with fewer k-points, on the structure relaxed from parallel spins. With the full k-points, and relaxed only where that promised a gain, the best other state lies 13.2 meV per Np higher. The list leaves out further states, from +98 up.", "The ground state's Fermi level lies about 0.5 eV above a gap of about 0.6 eV, with 1 electron between them for every 16 atoms. It isn't a half-metal: the minority spin has a gap of 2.68 eV, but the Fermi level lies 0.11 eV above it. DFT can miss strong correlation in the 5f bands of neptunium, so the real states at the Fermi level may be quite different.", "Spin–orbit coupling takes the ground state's density of states at the Fermi level from 0.34 to 0.41 per eV per atom."]}}